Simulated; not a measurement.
{"material": "amorphous Si₀.₈Sm₀.₂O₁.₉ on GaN", "family": "amorphous insulators on GaN and silicon carbide", "design": {"channel": "GaN", "host": "Si", "guest": "Sm", "share": 0.2, "nitrogen": 0}, "what": "one periodic stack of amorphous Si₀.₈Sm₀.₂O₁.₉ and GaN(0001), with two interfaces", "formula": "Ga120Sm8H18N120O85Si32", "method": "Quenched from the melt with the learned potential PET-MAD, and partly relaxed in r²SCAN (our DFT code) with the channel's inner planes held. The barriers use this stack's line-up, HSE06 edges for the channel, and dielectric-dependent PBE0 edges for the vibrating glass. The channel is two mirrored halves, whose backs are capped with hydrogen and face each other across a gap.", "check_against_measurements": {"summary": "Barriers for holes were compared with 18 photoemission values from three groups, mostly of simple oxides on GaN. A change of insulator within one group's values was 0.63 eV off, against 1.03 eV for predicting no change, but among the metal oxides alone it was hardly better than predicting no change. Barriers for electrons failed the same check (1.6 eV off, no better than no change), and oxynitrides, the interface's own dipole and the other properties are unchecked.", "properties": {"barrier for holes": {"bar": "missed, with an error in a change of 0.63 eV, where 0.5 was allowed and predicting no change gives 1.03", "least_change_taken_as_resolved": "0.65 eV"}}, "failed": {"barrier for electrons": "an error in a change of 1.63 eV, against a bar of 0.50 and 1.60 for predicting no change"}}, "known_limit": "Against 12 measured cases on GaN and SiC, ten of this method's conduction edges were within about 0.8 eV, as often high as low. MgO's was about 3 eV too low, and that of an oxide of Al and Ti 1.5 eV too high. So a change in the barrier for electrons between insulators was no better than predicting none. Where our DFT code holds a lanthanide's 4f shell in the core, it uses pslibrary's PAW files with an added f projector. That projector was set by agreement with VASP, so a repeat in VASP isn't wholly independent.", "caveats": ["The learned potential treated Sm as Y. DFT has Sm with its 4f shell in the core, so the edges leave out any 4f levels.", "By our own rule, a cell is partly crystallised if its cations' strongest Bragg peak is over half a perfect crystal's. Glassy ones have 0.15 to 0.4 of it, and some lie between.", "The hybrid's gaps of these glasses can miss those of real films by about 2 eV either way. Silica's is 9.9 eV against a measured 8.9 (Afanas'ev and Stesmans, 2000), and MgO's barriers on GaN are 2.3 eV for holes and 0.1 for electrons, against a measured 1.2 and 2.8 (Supardan and colleagues, 2019)."], "against_photoemission": "This very pair wasn't compared. In the check's SiO₂ on GaN, the barrier for holes is within 0.1 eV of the median of 2 series of measurements (whose values span 1.2 eV). This design may miss by another amount.", "quench_ps": 13.8, "partly_crystallised": false, "strongest_bragg_peak_of_the_cations": 0.232, "barriers_ev": {"electrons": 3.547, "holes": 1.492}, "r2scan_gap_at_one_k_point_ev": 1.61, "largest_force_left_ev_angstrom": 0.068, "structure_from_learned_potential": {"lattice_angstrom": [[9.567, 5.524, 0.0], [-9.567, 5.524, 0.0], [0.0, 0.0, 47.824]], "sites_fractional": [["Ga", 0.9997, 0.5021, 0.5852], ["Ga", 0.1624, 0.8289, 0.5889], ["Ga", 0.9945, 0.9961, 0.5847], ["Ga", 0.1601, 0.3302, 0.5872], ["Ga", 0.332, 0.668, 0.5859], ["Ga", 0.3258, 0.1662, 0.5864], ["Ga", 0.4993, 0.5042, 0.5867], ["Ga", 0.6627, 0.8333, 0.5868], ["Ga", 0.4975, 1.0, 0.5877], ["Ga", 0.6618, 0.3347, 0.5843], ["Ga", 0.8295, 0.6677, 0.5877], ["Ga", 0.8278, 0.1701, 0.5886], ["N", 0.165, 0.6675, 0.5718], ["N", 0.3289, 0.9995, 0.5751], ["N", 0.1622, 0.1668, 0.5722], ["N", 0.3288, 0.4967, 0.5742], ["N", 0.4981, 0.8356, 0.5733], ["N", 0.4931, 0.3339, 0.5734], ["N", 0.6639, 0.6673, 0.5722], ["N", 0.8286, 0.0038, 0.5744], ["N", 0.6638, 0.1672, 0.5727], ["N", 0.8312, 0.5013, 0.5737], ["N", 0.9978, 0.8297, 0.5735], ["N", 0.9951, 0.3313, 0.5738], ["Ga", 0.1668, 0.6674, 0.5321], ["Ga", 0.3325, 0.9993, 0.5333], ["Ga", 0.1664, 0.1671, 0.532], ["Ga", 0.3327, 0.4993, 0.5328], ["Ga", 0.5, 0.8339, 0.5326], ["Ga", 0.4985, 0.3335, 0.5323], ["Ga", 0.6666, 0.6668, 0.5322], ["Ga", 0.8323, 0.0008, 0.5329], ["Ga", 0.6666, 0.166, 0.5324], ["Ga", 0.8335, 0.501, 0.5325], ["Ga", 0.0001, 0.8321, 0.5327], ["Ga", 0.9992, 0.3324, 0.5327], ["N", 0.0, 0.5, 0.519], ["N", 0.1667, 0.8333, 0.519], ["N", 0.0, 0.0, 0.519], ["N", 0.1667, 0.3333, 0.519], ["N", 0.3333, 0.6667, 0.519], ["N", 0.3333, 0.1667, 0.519], ["N", 0.5, 0.5, 0.519], ["N", 0.6667, 0.8333, 0.519], ["N", 0.5, 0.0, 0.519], ["N", 0.6667, 0.3333, 0.519], ["N", 0.8333, 0.6667, 0.519], ["N", 0.8333, 0.1667, 0.519], ["Ga", 0.0, 0.5, 0.4781], ["Ga", 0.1667, 0.8333, 0.4781], ["Ga", 0.0, 0.0, 0.4781], ["Ga", 0.1667, 0.3333, 0.4781], ["Ga", 0.3333, 0.6667, 0.4781], ["Ga", 0.3333, 0.1667, 0.4781], ["Ga", 0.5, 0.5, 0.4781], ["Ga", 0.6667, 0.8333, 0.4781], ["Ga", 0.5, 0.0, 0.4781], ["Ga", 0.6667, 0.3333, 0.4781], ["Ga", 0.8333, 0.6667, 0.4781], ["Ga", 0.8333, 0.1667, 0.4781], ["N", 0.1667, 0.6667, 0.4647], ["N", 0.3333, 1.0, 0.4647], ["N", 0.1667, 0.1667, 0.4647], ["N", 0.3333, 0.5, 0.4647], ["N", 0.5, 0.8333, 0.4647], ["N", 0.5, 0.3333, 0.4647], ["N", 0.6667, 0.6667, 0.4647], ["N", 0.8333, 1.0, 0.4647], ["N", 0.6667, 0.1667, 0.4647], ["N", 0.8333, 0.5, 0.4647], ["N", 0.0, 0.8333, 0.4647], ["N", 1.0, 0.3333, 0.4647], ["Ga", 0.1667, 0.6667, 0.4238], ["Ga", 0.3333, 1.0, 0.4238], ["Ga", 0.1667, 0.1667, 0.4238], ["Ga", 0.3333, 0.5, 0.4238], ["Ga", 0.5, 0.8333, 0.4238], ["Ga", 0.5, 0.3333, 0.4238], ["Ga", 0.6667, 0.6667, 0.4238], ["Ga", 0.8333, 1.0, 0.4238], ["Ga", 0.6667, 0.1667, 0.4238], ["Ga", 0.8333, 0.5, 0.4238], ["Ga", 0.0, 0.8333, 0.4238], ["Ga", 1.0, 0.3333, 0.4238], ["N", 0.0, 0.5, 0.4104], ["N", 0.1667, 0.8333, 0.4104], ["N", 0.0, 0.0, 0.4104], ["N", 0.1667, 0.3333, 0.4104], ["N", 0.3333, 0.6667, 0.4104], ["N", 0.3333, 0.1667, 0.4104], ["N", 0.5, 0.5, 0.4104], ["N", 0.6667, 0.8333, 0.4104], ["N", 0.5, 0.0, 0.4104], ["N", 0.6667, 0.3333, 0.4104], ["N", 0.8333, 0.6667, 0.4104], ["N", 0.8333, 0.1667, 0.4104], ["Ga", 0.0, 0.5, 0.3695], ["Ga", 0.1667, 0.8333, 0.3695], ["Ga", 0.0, 0.0, 0.3695], ["Ga", 0.1667, 0.3333, 0.3695], ["Ga", 0.3333, 0.6667, 0.3695], ["Ga", 0.3333, 0.1667, 0.3695], ["Ga", 0.5, 0.5, 0.3695], ["Ga", 0.6667, 0.8333, 0.3695], ["Ga", 0.5, 0.0, 0.3695], ["Ga", 0.6667, 0.3333, 0.3695], ["Ga", 0.8333, 0.6667, 0.3695], ["Ga", 0.8333, 0.1667, 0.3695], ["N", 0.1667, 0.6667, 0.3561], ["N", 0.3333, 1.0, 0.3561], ["N", 0.1667, 0.1667, 0.3561], ["N", 0.3333, 0.5, 0.3561], ["N", 0.5, 0.8333, 0.3561], ["N", 0.5, 0.3333, 0.3561], ["N", 0.6667, 0.6667, 0.3561], ["N", 0.8333, 1.0, 0.3561], ["N", 0.6667, 0.1667, 0.3561], ["N", 0.8333, 0.5, 0.3561], ["N", 0.0, 0.8333, 0.3561], ["N", 1.0, 0.3333, 0.3561], ["H", 0.3333, 1.0, 0.3347], ["H", 0.1667, 0.1667, 0.3347], ["H", 0.3333, 0.5, 0.3347], ["H", 0.5, 0.8333, 0.3347], ["H", 0.6667, 0.6667, 0.3347], ["H", 0.6667, 0.1667, 0.3347], ["H", 0.8333, 0.5, 0.3347], ["H", 0.0, 0.8333, 0.3347], ["H", 1.0, 0.3333, 0.3347], ["Ga", 0.0085, 0.5093, 0.9989], ["Ga", 0.1758, 0.8295, 0.0024], ["Ga", 0.9986, 0.9956, 0.9972], ["Ga", 0.1691, 0.3325, 0.9997], ["Ga", 0.3386, 0.6604, 0.0005], ["Ga", 0.3332, 0.1651, 0.0006], ["Ga", 0.5005, 0.496, 0.0001], ["Ga", 0.6632, 0.8275, 0.9998], ["Ga", 0.5076, 0.0043, 0.0019], ["Ga", 0.6681, 0.3316, 0.001], ["Ga", 0.8375, 0.6653, 0.0054], ["Ga", 0.8374, 0.167, 0.0012], ["N", 0.1747, 0.6678, 0.0152], ["N", 0.337, 0.9998, 0.0129], ["N", 0.1611, 0.1588, 0.0135], ["N", 0.3366, 0.4962, 0.0146], ["N", 0.5, 0.834, 0.0135], ["N", 0.5026, 0.3299, 0.0143], ["N", 0.6699, 0.6631, 0.0136], ["N", 0.8327, 0.9944, 0.0123], ["N", 0.6706, 0.1669, 0.0151], ["N", 0.8375, 0.4994, 0.0134], ["N", 0.0073, 0.8324, 0.0121], ["N", 0.0043, 0.3389, 0.0121], ["Ga", 0.1678, 0.6663, 0.0551], ["Ga", 0.3344, 0.0009, 0.0546], ["Ga", 0.1655, 0.1656, 0.0539], ["Ga", 0.3334, 0.4992, 0.0546], ["Ga", 0.4994, 0.8331, 0.0544], ["Ga", 0.5003, 0.3331, 0.0545], ["Ga", 0.6655, 0.6657, 0.0548], ["Ga", 0.8334, 0.999, 0.0537], ["Ga", 0.6672, 0.1668, 0.0551], ["Ga", 0.834, 0.4986, 0.0548], ["Ga", 0.0021, 0.8352, 0.0546], ["Ga", 0.0015, 0.3348, 0.0537], ["N", 0.0, 0.5, 0.0677], ["N", 0.1667, 0.8333, 0.0677], ["N", 0.0, 0.0, 0.0677], ["N", 0.1667, 0.3333, 0.0677], ["N", 0.3333, 0.6667, 0.0677], ["N", 0.3333, 0.1667, 0.0677], ["N", 0.5, 0.5, 0.0677], ["N", 0.6667, 0.8333, 0.0677], ["N", 0.5, 0.0, 0.0677], ["N", 0.6667, 0.3333, 0.0677], ["N", 0.8333, 0.6667, 0.0677], ["N", 0.8333, 0.1667, 0.0677], ["Ga", 0.0, 0.5, 0.1086], ["Ga", 0.1667, 0.8333, 0.1086], ["Ga", 0.0, 0.0, 0.1086], ["Ga", 0.1667, 0.3333, 0.1086], ["Ga", 0.3333, 0.6667, 0.1086], ["Ga", 0.3333, 0.1667, 0.1086], ["Ga", 0.5, 0.5, 0.1086], ["Ga", 0.6667, 0.8333, 0.1086], ["Ga", 0.5, 0.0, 0.1086], ["Ga", 0.6667, 0.3333, 0.1086], ["Ga", 0.8333, 0.6667, 0.1086], ["Ga", 0.8333, 0.1667, 0.1086], ["N", 0.1667, 0.6667, 0.122], ["N", 0.3333, 1.0, 0.122], ["N", 0.1667, 0.1667, 0.122], ["N", 0.3333, 0.5, 0.122], ["N", 0.5, 0.8333, 0.122], ["N", 0.5, 0.3333, 0.122], ["N", 0.6667, 0.6667, 0.122], ["N", 0.8333, 1.0, 0.122], ["N", 0.6667, 0.1667, 0.122], ["N", 0.8333, 0.5, 0.122], ["N", 0.0, 0.8333, 0.122], ["N", 1.0, 0.3333, 0.122], ["Ga", 0.1667, 0.6667, 0.1629], ["Ga", 0.3333, 1.0, 0.1629], ["Ga", 0.1667, 0.1667, 0.1629], ["Ga", 0.3333, 0.5, 0.1629], ["Ga", 0.5, 0.8333, 0.1629], ["Ga", 0.5, 0.3333, 0.1629], ["Ga", 0.6667, 0.6667, 0.1629], ["Ga", 0.8333, 1.0, 0.1629], ["Ga", 0.6667, 0.1667, 0.1629], ["Ga", 0.8333, 0.5, 0.1629], ["Ga", 0.0, 0.8333, 0.1629], ["Ga", 1.0, 0.3333, 0.1629], ["N", 0.0, 0.5, 0.1763], ["N", 0.1667, 0.8333, 0.1763], ["N", 0.0, 0.0, 0.1763], ["N", 0.1667, 0.3333, 0.1763], ["N", 0.3333, 0.6667, 0.1763], ["N", 0.3333, 0.1667, 0.1763], ["N", 0.5, 0.5, 0.1763], ["N", 0.6667, 0.8333, 0.1763], ["N", 0.5, 0.0, 0.1763], ["N", 0.6667, 0.3333, 0.1763], ["N", 0.8333, 0.6667, 0.1763], ["N", 0.8333, 0.1667, 0.1763], ["Ga", 0.0, 0.5, 0.2172], ["Ga", 0.1667, 0.8333, 0.2172], ["Ga", 0.0, 0.0, 0.2172], ["Ga", 0.1667, 0.3333, 0.2172], ["Ga", 0.3333, 0.6667, 0.2172], ["Ga", 0.3333, 0.1667, 0.2172], ["Ga", 0.5, 0.5, 0.2172], ["Ga", 0.6667, 0.8333, 0.2172], ["Ga", 0.5, 0.0, 0.2172], ["Ga", 0.6667, 0.3333, 0.2172], ["Ga", 0.8333, 0.6667, 0.2172], ["Ga", 0.8333, 0.1667, 0.2172], ["N", 0.1667, 0.6667, 0.2306], ["N", 0.3333, 1.0, 0.2306], ["N", 0.1667, 0.1667, 0.2306], ["N", 0.3333, 0.5, 0.2306], ["N", 0.5, 0.8333, 0.2306], ["N", 0.5, 0.3333, 0.2306], ["N", 0.6667, 0.6667, 0.2306], ["N", 0.8333, 1.0, 0.2306], ["N", 0.6667, 0.1667, 0.2306], ["N", 0.8333, 0.5, 0.2306], ["N", 0.0, 0.8333, 0.2306], ["N", 1.0, 0.3333, 0.2306], ["H", 0.3333, 1.0, 0.2519], ["H", 0.1667, 0.1667, 0.2519], ["H", 0.3333, 0.5, 0.2519], ["H", 0.5, 0.8333, 0.2519], ["H", 0.6667, 0.6667, 0.2519], ["H", 0.6667, 0.1667, 0.2519], ["H", 0.8333, 0.5, 0.2519], ["H", 0.0, 0.8333, 0.2519], ["H", 1.0, 0.3333, 0.2519], ["Si", 0.7154, 0.6208, 0.6959], ["O", 0.8736, 0.1357, 0.7223], ["O", 0.1964, 0.6503, 0.916], ["O", 0.4188, 0.0848, 0.7295], ["Sm", 0.2576, 0.6037, 0.7067], ["O", 0.1678, 0.2945, 0.8478], ["O", 0.4739, 0.9938, 0.7936], ["O", 0.8174, 0.1621, 0.9636], ["O", 0.9752, 0.9256, 0.9041], ["O", 0.2625, 0.0756, 0.8796], ["O", 0.721, 0.2024, 0.9169], ["Si", 0.176, 0.6574, 0.6354], ["O", 0.0661, 0.7567, 0.8923], ["O", 0.4381, 0.4272, 0.8734], ["Si", 0.4273, 0.9365, 0.9376], ["O", 0.9593, 0.2529, 0.8086], ["Si", 0.7129, 0.3398, 0.6902], ["O", 0.2967, 0.1849, 0.6257], ["Si", 0.2001, 0.1248, 0.6961], ["O", 0.543, 0.0485, 0.9607], ["O", 0.1631, 0.5987, 0.6672], ["O", 0.2235, 0.6462, 0.7687], ["O", 0.3965, 0.3505, 0.8205], ["Si", 0.041, 0.2496, 0.7245], ["O", 0.4665, 0.7032, 0.7966], ["Si", 0.3239, 0.3093, 0.9531], ["O", 0.1085, 0.1252, 0.669], ["O", 0.0164, 0.0038, 0.6222], ["O", 0.7079, 0.1093, 0.7649], ["O", 0.4648, 0.4456, 0.9638], ["Si", 0.6669, 0.677, 0.6363], ["O", 0.4421, 0.3413, 0.7393], ["Si", 0.6176, 0.7406, 0.8135], ["O", 0.6228, 0.5929, 0.726], ["Sm", 0.0177, 0.386, 0.8443], ["Si", 0.451, 0.4858, 0.7292], ["O", 0.0648, 0.3087, 0.7567], ["O", 0.6724, 0.4637, 0.6825], ["O", 0.8786, 0.4854, 0.827], ["Si", 0.7324, 0.3475, 0.8356], ["O", 0.6332, 0.8704, 0.831], ["O", 0.7988, 0.6646, 0.6253], ["O", 0.2166, 0.882, 0.7556], ["Si", 0.8783, 0.8511, 0.9328], ["O", 0.1553, 0.199, 0.7951], ["O", 0.1718, 0.7749, 0.8097], ["Si", 0.5135, 0.4499, 0.8427], ["O", 0.3104, 0.8456, 0.8744], ["O", 0.7442, 0.738, 0.7958], ["O", 0.3585, 0.2295, 0.6871], ["Si", 0.1352, 0.1442, 0.6356], ["O", 0.9881, 0.8638, 0.8488], ["Si", 0.1909, 0.6625, 0.9492], ["O", 0.4976, 0.6141, 0.9157], ["O", 0.7829, 0.2982, 0.8638], ["Si", 0.1734, 0.7014, 0.8852], ["O", 0.6304, 0.3077, 0.6225], ["Sm", 0.8238, 0.7737, 0.7502], ["Sm", 0.0086, 0.3649, 0.6581], ["Si", 0.0159, 0.2017, 0.7836], ["O", 0.9777, 0.3047, 0.8911], ["O", 0.7044, 0.875, 0.7414], ["O", 0.491, 0.8421, 0.9269], ["O", 0.8643, 0.7168, 0.7089], ["Si", 0.4815, 0.4675, 0.9057], ["O", 0.1393, 0.5886, 0.8621], ["Si", 0.2804, 0.9336, 0.7241], ["O", 0.6261, 0.4, 0.8446], ["O", 0.4117, 0.0273, 0.9139], ["O", 0.6567, 0.8067, 0.6244], ["O", 0.9534, 0.9338, 0.9608], ["Si", 0.6487, 0.1802, 0.6363], ["O", 0.385, 0.5042, 0.7013], ["Si", 0.5138, 0.2431, 0.7393], ["O", 0.3152, 0.6629, 0.6234], ["Sm", 0.1601, 0.1854, 0.8856], ["O", 0.6968, 0.3237, 0.9637], ["O", 0.6207, 0.4613, 0.9131], ["O", 0.5248, 0.5236, 0.6264], ["O", 0.812, 0.6645, 0.8826], ["O", 0.2825, 0.8392, 0.9566], ["O", 0.0898, 0.375, 0.7025], ["Si", 0.8405, 0.3181, 0.896], ["O", 0.6583, 0.3042, 0.7217], ["Si", 0.2407, 0.324, 0.8167], ["O", 0.8066, 0.2071, 0.6287], ["O", 0.9809, 0.6939, 0.7726], ["Si", 0.965, 0.8101, 0.8797], ["O", 0.5288, 0.0312, 0.6255], ["O", 0.5761, 0.6108, 0.8356], ["O", 0.9081, 0.046, 0.7709], ["Si", 0.3256, 0.5875, 0.7806], ["O", 0.662, 0.6793, 0.6705], ["O", 0.6853, 0.2242, 0.8136], ["Sm", 0.444, 0.8909, 0.8307], ["O", 0.2447, 0.4679, 0.8051], ["O", 0.5626, 0.2448, 0.7711], ["Si", 0.7882, 0.5658, 0.91], ["Si", 0.1517, 0.7498, 0.7762], ["O", 0.8618, 0.4702, 0.9076], ["O", 0.0406, 0.6023, 0.9646], ["Si", 0.7841, 0.0362, 0.7488], ["Si", 0.3711, 0.0174, 0.8802], ["O", 0.3349, 0.3305, 0.9185], ["O", 0.0331, 0.5135, 0.6233], ["O", 0.3059, 0.8151, 0.7115], ["O", 0.7349, 0.8504, 0.9255], ["O", 0.1801, 0.3019, 0.9626], ["Sm", 0.4819, 0.3351, 0.6525], ["O", 0.8678, 0.3875, 0.6836], ["O", 0.2801, 0.6046, 0.9647], ["O", 0.8448, 0.6864, 0.9353], ["O", 0.4895, 0.075, 0.8573], ["O", 0.3766, 0.5345, 0.7537], ["Si", 0.6059, 0.1383, 0.7852], ["Si", 0.7035, 0.1941, 0.9503], ["O", 0.6131, 0.2087, 0.6687], ["O", 0.1336, 0.1729, 0.7214], ["O", 0.5757, 0.7379, 0.9675], ["O", 0.3228, 0.1677, 0.9626], ["Sm", 0.9384, 0.7016, 0.8169], ["Si", 0.5717, 0.7567, 0.9342], ["O", 0.1644, 0.7921, 0.6264], ["O", 0.1784, 0.974, 0.7061], ["O", 0.1249, 0.2843, 0.6264]]}, "structure_after_r2scan": {"lattice_angstrom": [[9.567, 5.524, 0.0], [-9.567, 5.524, 0.0], [0.0, 0.0, 47.824]], "sites_fractional": [["Ga", 0.001, 0.5035, 0.585], ["Ga", 0.1635, 0.8311, 0.5883], ["Ga", 0.9961, 0.9975, 0.5846], ["Ga", 0.1609, 0.3295, 0.587], ["Ga", 0.3328, 0.6693, 0.5855], ["Ga", 0.3288, 0.169, 0.5868], ["Ga", 0.5006, 0.5074, 0.5863], ["Ga", 0.665, 0.8363, 0.5866], ["Ga", 0.4984, 0.0022, 0.588], ["Ga", 0.6617, 0.3365, 0.5851], ["Ga", 0.8307, 0.6689, 0.587], ["Ga", 0.8276, 0.1725, 0.5884], ["N", 0.1661, 0.6692, 0.5716], ["N", 0.3304, 0.0017, 0.575], ["N", 0.1643, 0.1677, 0.572], ["N", 0.3288, 0.4977, 0.574], ["N", 0.4996, 0.8378, 0.5734], ["N", 0.4946, 0.3367, 0.5734], ["N", 0.6654, 0.6701, 0.5719], ["N", 0.8309, 0.0066, 0.5743], ["N", 0.6639, 0.1695, 0.5728], ["N", 0.8316, 0.5017, 0.5737], ["N", 0.9986, 0.8311, 0.5731], ["N", 0.9965, 0.3325, 0.5738], ["Ga", 0.1669, 0.6676, 0.5319], ["Ga", 0.3328, 0.9998, 0.5334], ["Ga", 0.1669, 0.1672, 0.532], ["Ga", 0.3326, 0.4993, 0.5328], ["Ga", 0.5003, 0.8344, 0.5327], ["Ga", 0.4988, 0.3338, 0.5325], ["Ga", 0.6668, 0.6672, 0.5321], ["Ga", 0.8326, 0.0013, 0.533], ["Ga", 0.6665, 0.1665, 0.5325], ["Ga", 0.8333, 0.5008, 0.5326], ["Ga", 0.0002, 0.8323, 0.5326], ["Ga", 0.9993, 0.3325, 0.5328], ["N", 0.0, 0.5, 0.519], ["N", 0.1667, 0.8333, 0.519], ["N", 0.0, 0.0, 0.519], ["N", 0.1667, 0.3333, 0.519], ["N", 0.3333, 0.6667, 0.519], ["N", 0.3333, 0.1667, 0.519], ["N", 0.5, 0.5, 0.519], ["N", 0.6667, 0.8333, 0.519], ["N", 0.5, 0.0, 0.519], ["N", 0.6667, 0.3333, 0.519], ["N", 0.8333, 0.6667, 0.519], ["N", 0.8333, 0.1667, 0.519], ["Ga", 0.0, 0.5, 0.4781], ["Ga", 0.1667, 0.8333, 0.4781], ["Ga", 0.0, 0.0, 0.4781], ["Ga", 0.1667, 0.3333, 0.4781], ["Ga", 0.3333, 0.6667, 0.4781], ["Ga", 0.3333, 0.1667, 0.4781], ["Ga", 0.5, 0.5, 0.4781], ["Ga", 0.6667, 0.8333, 0.4781], ["Ga", 0.5, 0.0, 0.4781], ["Ga", 0.6667, 0.3333, 0.4781], ["Ga", 0.8333, 0.6667, 0.4781], ["Ga", 0.8333, 0.1667, 0.4781], ["N", 0.1667, 0.6667, 0.4647], ["N", 0.3333, 1.0, 0.4647], ["N", 0.1667, 0.1667, 0.4647], ["N", 0.3333, 0.5, 0.4647], ["N", 0.5, 0.8333, 0.4647], ["N", 0.5, 0.3333, 0.4647], ["N", 0.6667, 0.6667, 0.4647], ["N", 0.8333, 1.0, 0.4647], ["N", 0.6667, 0.1667, 0.4647], ["N", 0.8333, 0.5, 0.4647], ["N", 0.0, 0.8333, 0.4647], ["N", 1.0, 0.3333, 0.4647], ["Ga", 0.1667, 0.6667, 0.4238], ["Ga", 0.3333, 1.0, 0.4238], ["Ga", 0.1667, 0.1667, 0.4238], ["Ga", 0.3333, 0.5, 0.4238], ["Ga", 0.5, 0.8333, 0.4238], ["Ga", 0.5, 0.3333, 0.4238], ["Ga", 0.6667, 0.6667, 0.4238], ["Ga", 0.8333, 1.0, 0.4238], ["Ga", 0.6667, 0.1667, 0.4238], ["Ga", 0.8333, 0.5, 0.4238], ["Ga", 0.0, 0.8333, 0.4238], ["Ga", 1.0, 0.3333, 0.4238], ["N", 0.0, 0.5, 0.4104], ["N", 0.1667, 0.8333, 0.4104], ["N", 0.0, 0.0, 0.4104], ["N", 0.1667, 0.3333, 0.4104], ["N", 0.3333, 0.6667, 0.4104], ["N", 0.3333, 0.1667, 0.4104], ["N", 0.5, 0.5, 0.4104], ["N", 0.6667, 0.8333, 0.4104], ["N", 0.5, 0.0, 0.4104], ["N", 0.6667, 0.3333, 0.4104], ["N", 0.8333, 0.6667, 0.4104], ["N", 0.8333, 0.1667, 0.4104], ["Ga", 0.0, 0.5, 0.3695], ["Ga", 0.1667, 0.8333, 0.3695], ["Ga", 0.0, 0.0, 0.3695], ["Ga", 0.1667, 0.3333, 0.3695], ["Ga", 0.3333, 0.6667, 0.3695], ["Ga", 0.3333, 0.1667, 0.3695], ["Ga", 0.5, 0.5, 0.3695], ["Ga", 0.6667, 0.8333, 0.3695], ["Ga", 0.5, 0.0, 0.3695], ["Ga", 0.6667, 0.3333, 0.3695], ["Ga", 0.8333, 0.6667, 0.3695], ["Ga", 0.8333, 0.1667, 0.3695], ["N", 0.1667, 0.6667, 0.3561], ["N", 0.3333, 1.0, 0.3561], ["N", 0.1667, 0.1667, 0.3561], ["N", 0.3333, 0.5, 0.3561], ["N", 0.5, 0.8333, 0.3561], ["N", 0.5, 0.3333, 0.3561], ["N", 0.6667, 0.6667, 0.3561], ["N", 0.8333, 1.0, 0.3561], ["N", 0.6667, 0.1667, 0.3561], ["N", 0.8333, 0.5, 0.3561], ["N", 0.0, 0.8333, 0.3561], ["N", 1.0, 0.3333, 0.3561], ["H", 0.3333, 1.0, 0.3347], ["H", 0.1667, 0.1667, 0.3347], ["H", 0.3333, 0.5, 0.3347], ["H", 0.5, 0.8333, 0.3347], ["H", 0.6667, 0.6667, 0.3347], ["H", 0.6667, 0.1667, 0.3347], ["H", 0.8333, 0.5, 0.3347], ["H", 0.0, 0.8333, 0.3347], ["H", 1.0, 0.3333, 0.3347], ["Ga", 0.0076, 0.5084, 0.9986], ["Ga", 0.1757, 0.8302, 0.0019], ["Ga", 0.9968, 0.9942, 0.9973], ["Ga", 0.1688, 0.3323, 0.999], ["Ga", 0.3381, 0.6604, 0.0004], ["Ga", 0.3329, 0.1662, 0.9995], ["Ga", 0.5, 0.4963, 0.9996], ["Ga", 0.6635, 0.8284, 0.9995], ["Ga", 0.5072, 0.0039, 0.0019], ["Ga", 0.6683, 0.3315, 0.0006], ["Ga", 0.8373, 0.6658, 0.0042], ["Ga", 0.8368, 0.1661, 0.0014], ["N", 0.1739, 0.6679, 0.015], ["N", 0.3369, 0.0009, 0.0126], ["N", 0.1609, 0.1589, 0.013], ["N", 0.3359, 0.4959, 0.0145], ["N", 0.4998, 0.834, 0.0136], ["N", 0.5024, 0.33, 0.0139], ["N", 0.6697, 0.6633, 0.0133], ["N", 0.8326, 0.9944, 0.0127], ["N", 0.6702, 0.1669, 0.0152], ["N", 0.8373, 0.4999, 0.0131], ["N", 0.0073, 0.8322, 0.0123], ["N", 0.0043, 0.3384, 0.012], ["Ga", 0.1677, 0.6664, 0.0549], ["Ga", 0.3343, 0.0012, 0.0543], ["Ga", 0.1655, 0.1657, 0.0536], ["Ga", 0.3332, 0.499, 0.0544], ["Ga", 0.4994, 0.8331, 0.0543], ["Ga", 0.5002, 0.333, 0.0541], ["Ga", 0.6656, 0.6657, 0.0546], ["Ga", 0.8333, 0.999, 0.0538], ["Ga", 0.6672, 0.1669, 0.0551], ["Ga", 0.8339, 0.4989, 0.0545], ["Ga", 0.0018, 0.8348, 0.0545], ["Ga", 0.0016, 0.3348, 0.0535], ["N", 0.0, 0.5, 0.0677], ["N", 0.1667, 0.8333, 0.0677], ["N", 0.0, 0.0, 0.0677], ["N", 0.1667, 0.3333, 0.0677], ["N", 0.3333, 0.6667, 0.0677], ["N", 0.3333, 0.1667, 0.0677], ["N", 0.5, 0.5, 0.0677], ["N", 0.6667, 0.8333, 0.0677], ["N", 0.5, 0.0, 0.0677], ["N", 0.6667, 0.3333, 0.0677], ["N", 0.8333, 0.6667, 0.0677], ["N", 0.8333, 0.1667, 0.0677], ["Ga", 0.0, 0.5, 0.1086], ["Ga", 0.1667, 0.8333, 0.1086], ["Ga", 0.0, 0.0, 0.1086], ["Ga", 0.1667, 0.3333, 0.1086], ["Ga", 0.3333, 0.6667, 0.1086], ["Ga", 0.3333, 0.1667, 0.1086], ["Ga", 0.5, 0.5, 0.1086], ["Ga", 0.6667, 0.8333, 0.1086], ["Ga", 0.5, 0.0, 0.1086], ["Ga", 0.6667, 0.3333, 0.1086], ["Ga", 0.8333, 0.6667, 0.1086], ["Ga", 0.8333, 0.1667, 0.1086], ["N", 0.1667, 0.6667, 0.122], ["N", 0.3333, 1.0, 0.122], ["N", 0.1667, 0.1667, 0.122], ["N", 0.3333, 0.5, 0.122], ["N", 0.5, 0.8333, 0.122], ["N", 0.5, 0.3333, 0.122], ["N", 0.6667, 0.6667, 0.122], ["N", 0.8333, 1.0, 0.122], ["N", 0.6667, 0.1667, 0.122], ["N", 0.8333, 0.5, 0.122], ["N", 0.0, 0.8333, 0.122], ["N", 1.0, 0.3333, 0.122], ["Ga", 0.1667, 0.6667, 0.1629], ["Ga", 0.3333, 1.0, 0.1629], ["Ga", 0.1667, 0.1667, 0.1629], ["Ga", 0.3333, 0.5, 0.1629], ["Ga", 0.5, 0.8333, 0.1629], ["Ga", 0.5, 0.3333, 0.1629], ["Ga", 0.6667, 0.6667, 0.1629], ["Ga", 0.8333, 1.0, 0.1629], ["Ga", 0.6667, 0.1667, 0.1629], ["Ga", 0.8333, 0.5, 0.1629], ["Ga", 0.0, 0.8333, 0.1629], ["Ga", 1.0, 0.3333, 0.1629], ["N", 0.0, 0.5, 0.1763], ["N", 0.1667, 0.8333, 0.1763], ["N", 0.0, 0.0, 0.1763], ["N", 0.1667, 0.3333, 0.1763], ["N", 0.3333, 0.6667, 0.1763], ["N", 0.3333, 0.1667, 0.1763], ["N", 0.5, 0.5, 0.1763], ["N", 0.6667, 0.8333, 0.1763], ["N", 0.5, 0.0, 0.1763], ["N", 0.6667, 0.3333, 0.1763], ["N", 0.8333, 0.6667, 0.1763], ["N", 0.8333, 0.1667, 0.1763], ["Ga", 0.0, 0.5, 0.2172], ["Ga", 0.1667, 0.8333, 0.2172], ["Ga", 0.0, 0.0, 0.2172], ["Ga", 0.1667, 0.3333, 0.2172], ["Ga", 0.3333, 0.6667, 0.2172], ["Ga", 0.3333, 0.1667, 0.2172], ["Ga", 0.5, 0.5, 0.2172], ["Ga", 0.6667, 0.8333, 0.2172], ["Ga", 0.5, 0.0, 0.2172], ["Ga", 0.6667, 0.3333, 0.2172], ["Ga", 0.8333, 0.6667, 0.2172], ["Ga", 0.8333, 0.1667, 0.2172], ["N", 0.1667, 0.6667, 0.2306], ["N", 0.3333, 1.0, 0.2306], ["N", 0.1667, 0.1667, 0.2306], ["N", 0.3333, 0.5, 0.2306], ["N", 0.5, 0.8333, 0.2306], ["N", 0.5, 0.3333, 0.2306], ["N", 0.6667, 0.6667, 0.2306], ["N", 0.8333, 1.0, 0.2306], ["N", 0.6667, 0.1667, 0.2306], ["N", 0.8333, 0.5, 0.2306], ["N", 0.0, 0.8333, 0.2306], ["N", 1.0, 0.3333, 0.2306], ["H", 0.3333, 1.0, 0.2519], ["H", 0.1667, 0.1667, 0.2519], ["H", 0.3333, 0.5, 0.2519], ["H", 0.5, 0.8333, 0.2519], ["H", 0.6667, 0.6667, 0.2519], ["H", 0.6667, 0.1667, 0.2519], ["H", 0.8333, 0.5, 0.2519], ["H", 0.0, 0.8333, 0.2519], ["H", 1.0, 0.3333, 0.2519], ["Si", 0.727, 0.6287, 0.6957], ["O", 0.8861, 0.1551, 0.7207], ["O", 0.1931, 0.641, 0.9158], ["O", 0.4265, 0.086, 0.7306], ["Sm", 0.291, 0.6157, 0.7037], ["O", 0.1695, 0.2914, 0.8468], ["O", 0.4853, 0.985, 0.7927], ["O", 0.8131, 0.1551, 0.9639], ["O", 0.9748, 0.916, 0.9054], ["O", 0.2612, 0.0776, 0.8802], ["O", 0.7187, 0.1934, 0.9174], ["Si", 0.1785, 0.6618, 0.6351], ["O", 0.0568, 0.7405, 0.8918], ["O", 0.451, 0.4557, 0.8716], ["Si", 0.4252, 0.9385, 0.9375], ["O", 0.965, 0.2553, 0.8065], ["Si", 0.7238, 0.3452, 0.6918], ["O", 0.3034, 0.189, 0.6258], ["Si", 0.2022, 0.1151, 0.6969], ["O", 0.5396, 0.0462, 0.9613], ["O", 0.1677, 0.6048, 0.6668], ["O", 0.2414, 0.6494, 0.7694], ["O", 0.4002, 0.3434, 0.8211], ["Si", 0.0556, 0.2574, 0.7239], ["O", 0.4931, 0.6788, 0.7895], ["Si", 0.3235, 0.314, 0.952], ["O", 0.1162, 0.1201, 0.669], ["O", 0.0236, 0.0017, 0.6217], ["O", 0.7167, 0.1178, 0.7636], ["O", 0.4632, 0.4489, 0.9632], ["Si", 0.6735, 0.6848, 0.6357], ["O", 0.4533, 0.3441, 0.7401], ["Si", 0.6286, 0.7306, 0.8109], ["O", 0.6341, 0.6008, 0.7254], ["Sm", 0.018, 0.387, 0.8437], ["Si", 0.4649, 0.483, 0.7265], ["O", 0.0816, 0.3154, 0.7559], ["O", 0.6874, 0.4711, 0.6835], ["O", 0.8659, 0.4761, 0.8288], ["Si", 0.7243, 0.3322, 0.8376], ["O", 0.6121, 0.8356, 0.8311], ["O", 0.8014, 0.6667, 0.6245], ["O", 0.2281, 0.8795, 0.7566], ["Si", 0.8722, 0.8431, 0.9332], ["O", 0.1586, 0.1931, 0.7946], ["O", 0.1865, 0.7758, 0.8108], ["Si", 0.5214, 0.4441, 0.8425], ["O", 0.3085, 0.8497, 0.8777], ["O", 0.7717, 0.7632, 0.7939], ["O", 0.3615, 0.2136, 0.6888], ["Si", 0.1408, 0.1415, 0.6357], ["O", 0.9884, 0.8658, 0.8503], ["Si", 0.1907, 0.6595, 0.9488], ["O", 0.4934, 0.6173, 0.9158], ["O", 0.7822, 0.2844, 0.8647], ["Si", 0.1751, 0.6989, 0.8855], ["O", 0.6278, 0.3128, 0.6233], ["Sm", 0.8607, 0.8113, 0.7482], ["Sm", 0.0107, 0.3633, 0.6583], ["Si", 0.0256, 0.2049, 0.7822], ["O", 0.9789, 0.3015, 0.8925], ["O", 0.7173, 0.8905, 0.7369], ["O", 0.4913, 0.8468, 0.9262], ["O", 0.878, 0.731, 0.7069], ["Si", 0.4796, 0.4735, 0.9047], ["O", 0.1586, 0.5977, 0.8608], ["Si", 0.2905, 0.9341, 0.7254], ["O", 0.6119, 0.3714, 0.849], ["O", 0.4173, 0.0381, 0.9148], ["O", 0.6697, 0.8189, 0.6242], ["O", 0.9432, 0.925, 0.9615], ["Si", 0.6481, 0.1862, 0.6368], ["O", 0.4118, 0.4872, 0.6955], ["Si", 0.5221, 0.2432, 0.7407], ["O", 0.3185, 0.6687, 0.623], ["Sm", 0.139, 0.1744, 0.8862], ["O", 0.6961, 0.3209, 0.9634], ["O", 0.6128, 0.4578, 0.913], ["O", 0.5267, 0.5381, 0.6252], ["O", 0.8065, 0.6591, 0.8832], ["O", 0.2774, 0.8376, 0.9552], ["O", 0.1158, 0.3823, 0.7016], ["Si", 0.8388, 0.3108, 0.897], ["O", 0.6654, 0.3071, 0.7229], ["Si", 0.2463, 0.3192, 0.8162], ["O", 0.8052, 0.2123, 0.6278], ["O", 0.9953, 0.6883, 0.7733], ["Si", 0.9614, 0.8025, 0.8804], ["O", 0.5292, 0.0371, 0.6256], ["O", 0.6164, 0.5955, 0.8291], ["O", 0.9169, 0.0536, 0.7678], ["Si", 0.3383, 0.5797, 0.7772], ["O", 0.6686, 0.6804, 0.6698], ["O", 0.6889, 0.2152, 0.8146], ["Sm", 0.4278, 0.8757, 0.8312], ["O", 0.2592, 0.4629, 0.8023], ["O", 0.5675, 0.2427, 0.7727], ["Si", 0.7808, 0.5583, 0.9104], ["Si", 0.1649, 0.7476, 0.7774], ["O", 0.8525, 0.461, 0.9076], ["O", 0.0394, 0.5947, 0.9639], ["Si", 0.7925, 0.0493, 0.7462], ["Si", 0.3712, 0.022, 0.8812], ["O", 0.3336, 0.3358, 0.9172], ["O", 0.0377, 0.5169, 0.6227], ["O", 0.3236, 0.8237, 0.7112], ["O", 0.7341, 0.8489, 0.9238], ["O", 0.1791, 0.3058, 0.9616], ["Sm", 0.4801, 0.3568, 0.6564], ["O", 0.881, 0.3967, 0.6869], ["O", 0.2863, 0.6097, 0.9644], ["O", 0.8364, 0.6778, 0.9361], ["O", 0.4852, 0.0713, 0.8574], ["O", 0.3711, 0.5309, 0.7466], ["Si", 0.6124, 0.1345, 0.7856], ["Si", 0.7005, 0.1891, 0.9507], ["O", 0.6281, 0.2158, 0.6699], ["O", 0.1331, 0.165, 0.7213], ["O", 0.5805, 0.7455, 0.9668], ["O", 0.3212, 0.1715, 0.9615], ["Sm", 0.9274, 0.6971, 0.8166], ["Si", 0.5717, 0.761, 0.9336], ["O", 0.1653, 0.795, 0.6258], ["O", 0.1788, 0.9653, 0.7082], ["O", 0.1272, 0.2797, 0.626]]}, "definitions": "The barrier for holes is the channel's valence edge less the insulator's, and that for electrons is the insulator's conduction edge less the channel's. By our own rule, the glass's valence edge passes over one filled level for every 20 anions, which in oxides usually puts it 0.2 to 0.7 eV under the highest, and with nitrogen can put it further. Its conduction edge passes over up to as many empty levels that are spread over fewer than ten atoms.", "run_times": ["r²SCAN and HSE06 on the channel's crystal in our DFT code (4 atoms): 11 s on 16 vCPUs (Intel Xeon).", "melt, quench and vibrations of the glass with PET-MAD, 6 runs (116 atoms): 2,537 to 2,732 s each on 4 vCPUs (AMD EPYC).", "r²SCAN relaxation of the glass in our DFT code, 6 runs (116 atoms): 136 to 487 s each on 16 vCPUs (AMD EPYC, Intel Xeon).", "levels of the glass in our DFT code, once with HSE06 and twice with dielectric-dependent PBE0, 6 runs (116 atoms): 236 to 790 s each on 16 vCPUs (AMD EPYC, Intel Xeon).", "melt and quench of the insulator on the channel with PET-MAD, 10 runs (293 atoms): 911 to 1,542 s each on 16 vCPUs (AMD EPYC, Intel Xeon).", "r²SCAN relaxation of the stack in our DFT code, 10 runs (383 atoms): 429 to 1,152 s each on 16 vCPUs (AMD EPYC, Intel Xeon)."]}